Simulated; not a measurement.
{"material": "amorphous SiO₂/largely crystalline HfO₂ with an oxide layer of Mo", "family": "dipole layers between amorphous silica and largely crystalline hafnia", "design": {"dopant": "Mo", "codopant": null, "share": 50}, "added_cations_1e14_per_cm2": {"Mo": 7.26}, "method": "Learned potentials made this structure. NEP89 quenched the two films, and PET-MAD relaxed them, and then, with every mass set to 25 u, melted the middle of the stack at 5000 K, held it at 3200 K for 4.5 ps, cooled it to 1400 K in 9 ps and then to 100 K, and relaxed it. r²SCAN at 500 eV (PAW, Γ point, dipole correction) then relaxed it for up to 12 steps, towards 0.12 eV/Å. Atoms tagged 0 stayed where the potentials put them, and those tagged 2 moved as one body. The undoped stacks' and crystalline oxides' values were calculated beforehand in the DFT code, with the same PAW files. A threshold shift is the vacuum step of a blank, which is the same stack with a layer of HfO₂, less this stack's.", "check_against_measurements": "This method missed its check: for six elements, differences between mean shifts were 0.32 V off, where 0.25 was allowed and predicting no change gives 0.44. That supports a large change's direction, and not its size. The other quantities are unchecked. No measured shift was compared for Mo.", "limits": "There is no silicon channel, gate metal or fixed charge, and the layer was put at the interface by hand. The potentials have no explicit long-range electrostatics. PET-MAD's energies favour large dipoles more than r²SCAN's do, so it probably exaggerates differences between layers. The slab's free faces can set its gap. The melt's height is fixed by an assumed volume for each oxide, which the added thickness mostly repeats.", "note": "This is one small glass. Its step scatters from glass to glass by 0.6 to 1.2 V, depending on the layer, so only the mean of many is a prediction. A state's shares are as the DFT code divides it among the atoms, and another division would give other shares.", "zero_of_the_shifts": "The blank only adds HfO₂ to HfO₂, which should shift nothing, yet its vacuum step lies 0.26 ± 0.05 V from that of the stack with no layer, for an unknown cause. So the zero of these shifts is unsure by about that much, and those from the blank were mostly more negative than the measured ones. This layer's mean shift is negative from the blank and positive from the stack with no layer, so the calculation doesn't show which way it moves a threshold.", "threshold_shift_of_all_cells_V": {"mean": -0.252, "standard_error": 0.083, "cells": 124, "mean_from_the_stack_with_no_layer": 0.008}, "r2SCAN": {"vacuum_step_hafnia_less_silica_eV": -1.846, "slab_gap_eV": 2.377, "highest_filled_state_shares": {"O": 0.95, "Si": 0.0, "Hf": 0.05, "Mo": 0.0}, "lowest_empty_state_shares": {"O": 0.36, "Si": 0.0, "Hf": 0.01, "Mo": 0.62}, "threshold_shift_V": 0.384, "largest_force_left_eV_per_angstrom": 0.101, "dopants": {"Mo": {"effective_coordination_number": 4.13, "oxygen_bond_angstrom": 1.807, "share_of_its_oxygens_on_Si": 0.21, "share_of_its_oxygens_on_Hf": 0.24}}, "Si_O_Si_bridges": 45, "oxygens_on_one_Si": 6, "O_O_bonds": 0}, "structure_from_the_learned_potentials": {"cell_angstrom": [10.5, 10.5, 31.0], "elements": "O Si O O O O O O O O O O O Si Si Si O O Si Si O O O O Si Si O Si Si O Si O Si O O O O Si O Si Si O O O Si O O O O O Si O O O O O O O Si O Si O Si O O Si Si Si Si O O O Hf O O Hf Hf O O O O O O O O O O O O Hf O O O Hf O Hf O O O O O O Hf O Hf O O Hf Hf Hf O O Hf O O O Hf Hf O O O O Hf O Hf Hf O Hf O Hf O Hf O O Hf Hf O O O Hf O O O Hf O O Mo O Mo O O O O O O O O O O Mo O Mo O O O Mo O Mo O O Mo O O O O Mo", "tags": "01100111000100001100110111110001100100111000001010010110000111100011001111121122222111212221111211212221112211212222112211212122112221122211121211111111111111111111111111111111", "positions_angstrom": [[9.02, 7.674, 6.164], [8.062, 7.807, 12.211], [3.277, 7.607, 10.858], [6.569, 7.898, 8.774], [5.704, 0.952, 7.816], [5.574, 9.142, 15.34], [7.065, 6.554, 12.547], [2.603, 1.539, 10.023], [7.184, 9.766, 6.226], [5.627, 4.313, 5.598], [6.888, 3.154, 7.483], [1.52, 1.374, 12.508], [9.786, 10.264, 6.124], [10.114, 6.482, 6.502], [3.222, 9.884, 6.444], [6.782, 3.162, 5.855], [9.577, 7.697, 12.82], [1.816, 7.172, 13.005], [4.653, 4.762, 6.864], [9.652, 3.538, 6.139], [5.626, 6.026, 10.427], [3.986, 8.517, 13.327], [3.261, 10.345, 7.996], [5.71, 2.639, 9.887], [5.804, 5.647, 11.985], [2.002, 7.86, 9.862], [1.807, 9.469, 9.818], [0.403, 6.937, 12.221], [9.175, 4.836, 8.761], [6.327, 1.685, 5.364], [5.993, 0.391, 6.292], [7.15, 10.16, 10.163], [4.092, 8.705, 14.919], [0.166, 2.249, 5.997], [3.303, 5.57, 6.439], [0.696, 7.272, 10.651], [5.41, 5.811, 7.83], [2.508, 6.942, 6.856], [2.99, 4.529, 16.801], [5.556, 2.608, 11.513], [7.72, 8.821, 9.436], [2.224, 7.022, 8.449], [3.272, 8.268, 6.364], [9.987, 6.098, 8.094], [8.67, 9.215, 6.655], [1.891, 0.118, 5.823], [8.344, 7.886, 10.605], [4.352, 3.371, 7.7], [6.484, 1.354, 12.054], [10.084, 5.055, 5.692], [0.534, 0.724, 6.526], [9.83, 4.317, 10.128], [1.067, 7.062, 6.145], [2.965, 9.802, 15.373], [6.069, 4.042, 12.107], [8.748, 9.251, 8.276], [8.274, 3.358, 5.283], [9.363, 3.619, 7.722], [5.638, 2.512, 8.289], [4.006, 2.415, 11.96], [7.432, 0.084, 11.705], [4.379, 6.055, 12.663], [0.152, 4.076, 11.485], [4.597, 10.316, 5.724], [0.81, 0.624, 8.156], [6.348, 6.304, 9.03], [2.443, 2.22, 11.512], [3.353, 7.304, 12.446], [2.168, 0.381, 9.046], [7.698, 5.417, 9.025], [7.317, 9.222, 12.617], [1.692, 3.65, 11.219], [0.054, 7.768, 20.297], [7.234, 0.97, 21.865], [7.224, 8.94, 22.015], [1.991, 0.796, 25.284], [2.0, 10.234, 21.53], [0.2, 3.622, 22.008], [3.74, 7.194, 25.716], [3.74, 10.001, 25.657], [7.239, 10.003, 25.664], [7.242, 1.945, 25.715], [3.741, 4.752, 25.662], [5.554, 1.23, 20.064], [2.089, 4.314, 14.218], [3.511, 6.182, 21.472], [8.981, 4.798, 23.708], [0.804, 0.071, 16.994], [8.99, 7.52, 23.901], [8.99, 0.798, 25.287], [5.489, 10.046, 23.703], [7.291, 7.177, 15.714], [1.939, 8.652, 20.061], [5.492, 10.354, 21.601], [0.21, 8.867, 22.024], [1.991, 6.046, 25.289], [9.026, 9.092, 20.066], [7.371, 3.707, 21.978], [8.98, 10.047, 23.703], [0.359, 5.99, 18.678], [7.239, 4.754, 25.67], [5.49, 4.798, 23.708], [5.492, 0.797, 25.288], [0.378, 6.183, 21.54], [5.452, 5.121, 21.568], [3.728, 8.89, 22.022], [3.741, 1.942, 25.714], [0.242, 3.383, 24.189], [0.344, 2.355, 20.312], [1.973, 4.891, 21.657], [1.988, 4.794, 23.706], [6.016, 10.389, 17.534], [3.743, 8.632, 24.186], [1.992, 2.268, 23.897], [5.491, 7.519, 23.903], [1.988, 10.043, 23.702], [3.866, 7.762, 20.245], [8.943, 5.165, 21.596], [0.239, 10.002, 25.654], [0.242, 7.194, 25.714], [9.012, 1.433, 20.135], [0.301, 0.889, 21.819], [0.241, 8.631, 24.185], [3.72, 0.919, 21.781], [7.241, 3.388, 24.192], [8.994, 10.413, 21.593], [7.242, 7.196, 25.717], [3.742, 3.383, 24.188], [2.056, 3.696, 20.093], [7.2, 2.424, 20.37], [0.243, 1.943, 25.714], [8.99, 6.048, 25.292], [5.493, 2.27, 23.903], [9.146, 4.023, 19.874], [7.188, 7.74, 20.349], [5.492, 6.047, 25.293], [8.991, 2.271, 23.901], [0.24, 4.752, 25.66], [8.3, 4.98, 17.362], [3.748, 2.383, 20.306], [3.726, 3.661, 22.081], [1.991, 7.517, 23.899], [5.464, 3.726, 20.197], [7.24, 8.637, 24.189], [4.11, 2.254, 18.22], [7.961, 4.653, 14.667], [9.992, 1.282, 13.178], [8.687, 1.458, 14.212], [4.041, 5.942, 16.98], [3.77, 7.293, 15.716], [5.679, 2.216, 15.913], [0.043, 5.386, 12.389], [1.99, 1.148, 19.992], [5.424, 9.046, 20.069], [8.382, 9.688, 16.231], [3.378, 6.844, 18.372], [7.207, 6.224, 21.891], [5.538, 6.554, 20.106], [5.367, 5.168, 15.266], [6.951, 8.948, 16.67], [0.472, 2.231, 14.981], [9.894, 4.624, 18.138], [0.37, 10.398, 14.255], [7.081, 2.522, 18.259], [5.603, 5.542, 17.643], [5.669, 1.711, 17.521], [9.884, 2.944, 12.362], [1.55, 3.599, 15.621], [7.161, 8.072, 18.194], [9.064, 0.417, 11.822], [7.022, 5.404, 15.831], [0.192, 3.012, 18.201], [8.846, 6.6, 20.098], [2.595, 1.987, 16.013], [0.271, 4.695, 16.317], [1.543, 0.497, 15.559]]}, "structure_after_r2SCAN": {"cell_angstrom": [10.5, 10.5, 31.0], "elements": "O Si O O O O O O O O O O O Si Si Si O O Si Si O O O O Si Si O Si Si O Si O Si O O O O Si O Si Si O O O Si O O O O O Si O O O O O O O Si O Si O Si O O Si Si Si Si O O O Hf O O Hf Hf O O O O O O O O O O O O Hf O O O Hf O Hf O O O O O O Hf O Hf O O Hf Hf Hf O O Hf O O O Hf Hf O O O O Hf O Hf Hf O Hf O Hf O Hf O O Hf Hf O O O Hf O O O Hf O O Mo O Mo O O O O O O O O O O Mo O Mo O O O Mo O Mo O O Mo O O O O Mo", "tags": "01100111000100001100110111110001100100111000001010010110000111100011001111121122222111212221111211212221112211212222112211212122112221122211121211111111111111111111111111111111", "positions_angstrom": [[9.02, 7.674, 6.164], [8.1, 7.824, 12.212], [3.312, 7.615, 10.822], [6.569, 7.898, 8.774], [5.704, 0.952, 7.816], [5.734, 9.003, 15.322], [7.096, 6.577, 12.551], [2.624, 1.551, 10.0], [7.184, 9.766, 6.226], [5.627, 4.313, 5.598], [6.888, 3.154, 7.483], [1.597, 1.44, 12.497], [9.786, 10.264, 6.124], [10.114, 6.482, 6.502], [3.222, 9.884, 6.444], [6.782, 3.162, 5.855], [9.618, 7.713, 12.812], [1.875, 7.252, 12.99], [4.653, 4.762, 6.864], [9.652, 3.538, 6.139], [5.643, 6.038, 10.433], [4.117, 8.56, 13.231], [3.261, 10.345, 7.996], [5.753, 2.657, 9.885], [5.837, 5.669, 11.988], [2.023, 7.871, 9.851], [1.817, 9.479, 9.83], [0.459, 6.975, 12.221], [9.175, 4.836, 8.761], [6.327, 1.685, 5.364], [5.993, 0.391, 6.292], [7.2, 10.177, 10.177], [4.218, 8.75, 14.828], [0.166, 2.249, 5.997], [3.303, 5.57, 6.439], [0.726, 7.283, 10.647], [5.41, 5.811, 7.83], [2.508, 6.942, 6.856], [3.265, 4.733, 16.63], [5.615, 2.636, 11.508], [7.724, 8.823, 9.437], [2.224, 7.022, 8.449], [3.272, 8.268, 6.364], [9.987, 6.098, 8.094], [8.67, 9.215, 6.655], [1.891, 0.118, 5.823], [8.356, 7.893, 10.604], [4.352, 3.371, 7.7], [6.549, 1.386, 12.058], [10.084, 5.055, 5.692], [0.534, 0.724, 6.526], [9.844, 4.346, 10.135], [1.067, 7.062, 6.145], [3.239, 10.014, 15.207], [6.118, 4.066, 12.116], [8.748, 9.251, 8.276], [8.274, 3.358, 5.283], [9.363, 3.619, 7.722], [5.638, 2.512, 8.289], [4.059, 2.442, 11.93], [7.493, 0.111, 11.712], [4.396, 6.06, 12.644], [0.216, 4.121, 11.462], [4.597, 10.316, 5.724], [0.81, 0.624, 8.156], [6.348, 6.304, 9.03], [2.504, 2.27, 11.466], [3.409, 7.338, 12.412], [2.168, 0.381, 9.046], [7.698, 5.417, 9.025], [7.377, 9.25, 12.627], [1.749, 3.693, 11.161], [0.535, 8.006, 20.134], [7.699, 1.207, 21.696], [7.7, 9.179, 21.854], [2.467, 1.034, 25.121], [2.477, 10.456, 21.36], [0.676, 3.856, 21.843], [4.216, 7.433, 25.553], [4.216, 10.24, 25.494], [7.715, 10.242, 25.501], [7.718, 2.183, 25.552], [4.217, 4.991, 25.499], [6.006, 1.452, 19.89], [2.34, 4.342, 14.055], [3.984, 6.407, 21.284], [9.457, 5.037, 23.545], [1.176, 0.153, 16.969], [9.465, 7.759, 23.738], [9.466, 1.037, 25.124], [5.965, 10.285, 23.54], [7.855, 7.437, 15.589], [2.422, 8.863, 19.889], [5.955, 10.581, 21.436], [0.687, 9.106, 21.856], [2.467, 6.285, 25.126], [9.501, 9.328, 19.904], [7.849, 3.942, 21.811], [9.456, 10.286, 23.54], [0.855, 6.226, 18.536], [7.714, 4.993, 25.507], [5.966, 5.037, 23.544], [5.968, 1.036, 25.125], [0.857, 6.42, 21.372], [5.93, 5.351, 21.408], [4.207, 9.119, 21.85], [4.216, 2.181, 25.551], [0.717, 3.622, 24.026], [0.82, 2.587, 20.137], [2.441, 5.127, 21.499], [2.464, 5.033, 23.543], [6.288, 10.71, 17.207], [4.218, 8.871, 24.023], [2.467, 2.506, 23.734], [5.967, 7.758, 23.74], [2.464, 10.282, 23.538], [4.354, 7.974, 20.058], [9.416, 5.402, 21.444], [0.714, 10.241, 25.491], [0.717, 7.433, 25.551], [9.483, 1.667, 19.968], [0.78, 1.127, 21.644], [0.717, 8.87, 24.022], [4.185, 1.153, 21.635], [7.717, 3.626, 24.028], [9.467, 10.654, 21.426], [7.718, 7.435, 25.554], [4.217, 3.622, 24.025], [2.524, 3.928, 19.939], [7.66, 2.644, 20.203], [0.718, 2.182, 25.55], [9.465, 6.287, 25.129], [5.969, 2.509, 23.74], [9.608, 4.257, 19.725], [7.667, 7.97, 20.202], [5.968, 6.286, 25.13], [9.467, 2.51, 23.738], [0.715, 4.991, 25.497], [8.723, 5.376, 17.32], [4.213, 2.618, 20.17], [4.197, 3.899, 21.918], [2.466, 7.756, 23.736], [5.942, 3.949, 20.055], [7.716, 8.876, 24.026], [4.538, 2.582, 18.081], [8.047, 4.743, 14.771], [10.095, 1.34, 13.182], [8.855, 1.583, 14.279], [4.383, 6.082, 16.734], [3.646, 7.434, 15.623], [6.022, 2.673, 15.756], [0.141, 5.413, 12.395], [2.469, 1.37, 19.825], [5.895, 9.272, 19.907], [8.627, 9.977, 15.988], [3.986, 7.045, 18.189], [7.687, 6.465, 21.741], [6.037, 6.771, 19.941], [5.613, 5.963, 15.15], [7.236, 9.213, 16.51], [0.674, 2.366, 14.958], [10.321, 4.911, 18.01], [0.541, 10.521, 14.285], [7.526, 2.754, 18.081], [5.99, 5.461, 17.405], [6.064, 2.059, 17.325], [9.969, 2.98, 12.348], [1.781, 3.738, 15.503], [7.53, 8.38, 18.036], [9.12, 0.456, 11.875], [7.312, 5.765, 15.868], [0.644, 3.293, 18.035], [9.324, 6.833, 19.94], [2.828, 2.159, 15.964], [0.571, 4.947, 16.134], [1.796, 0.653, 15.502]]}, "run_times": ["melt and quench of 2 cells with the learned potential PET-MAD, 64 runs (176 atoms): 2,245 to 7,920 s each on 4 vCPUs (AMD EPYC, Intel Xeon).", "r²SCAN relaxation, 128 runs (176 atoms): 134 to 1,519 s each on 16 vCPUs (AMD EPYC, Intel Xeon).", "HSE06 single point, 4 runs (176 atoms): 613 to 1,022 s each on 16 vCPUs (AMD EPYC, Intel Xeon)."]}